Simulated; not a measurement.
{"formula": "Ni3(BO3)2", "space_group": "Pnnm", "property": "lattice thermal conductivity", "of": {"temperature_K": 600}, "method": {"name": "the phonons' Boltzmann equation with three-phonon, four-phonon and isotope scattering but none by spins, and wave-like tunnelling between branches, on forces from r²SCAN+U", "program": "The DFT code, phono3py 4.13 and FourPhonon 1.3, with our own scripts for the force constants", "known_error": "In our test of r²SCAN near 300 K on 44 crystals that are bonded in three dimensions, it lay typically 13% above single crystals' measured values and 50% above polycrystals', and one in ten was off by a factor of 2. None of those was a metal or a magnet, or held hydrogen."}, "notes": ["The conductivity is a mean over directions, for the perfect lattice as it is at 0 K, whether or not that survives to this temperature.", "The force constants were fitted to the forces in 32 randomly displaced supercells, with Born charges found by perturbation theory with PBEsol+U, on the crystal as relaxed in that, with a U of 6.2 eV on Ni.", "The strongest bonds set the cubic forces' share, which says little of a loosely held atom.", "The carriers' medians are weighted by the heat that each mode carries, and that of the free path needn't be the product of the other two. These medians follow whichever modes still carry the heat, so more scattering can raise them.", "Branches are counted from the lowest at each wavevector.", "The phonons' mesh has 315 wavevectors, and a listed mode's share of the heat is that of all its equivalent wavevectors together. The modes nearest Γ also stand for the longer waves that the mesh misses, so their shares, and those of the lowest frequencies, depend on the mesh.", "Tunnelling between branches is in the conductivity, and is left out of the shares of the heat and of the medians.", "The grains' walls are taken to scatter every phonon. The values by axis within one grain have the bulk crystal's tunnelling.", "An element's sites are numbered in the order in which the structure lists them.", "The heat capacity and the diffusivity too are the vibrations' alone.", "Wavevectors q are in the reciprocal axes of the conventional cell.", "The remaining notes are on the crystal's structure and ground state.", "In our tests on oxides of divalent Mn or Ni, the gap in r²SCAN with a U was mostly too narrow, by up to 1.8 eV.", "r²SCAN+U can choose the wrong magnetic order, or give one to a crystal that really has none."], "values": {"conductivity_W_per_m_K": 5.8, "conductivity_by_axis_W_per_m_K": {"a": 6.1, "b": 5.3, "c": 5.9}, "isotopically_pure_conductivity_W_per_m_K": 5.9, "conductivity_in_100_nm_grains_W_per_m_K": 4.3, "conductivity_by_axis_within_one_100_nm_grain_W_per_m_K": {"a": 4.5, "b": 4.3, "c": 4.1}, "frequency_below_which_heat_is_carried_in_100_nm_grains_cm-1": {"50%": 103, "90%": 250}, "percent_of_heat_by_the_lowest_three_branches_in_100_nm_grains": 65, "lattice_thermal_diffusivity_mm2_per_s": 1.5, "isochoric_heat_capacity_MJ_per_m3_K": 3.9, "heat_carriers": {"median_free_path_nm": 19, "median_speed_km_per_s": 3.9, "median_lifetime_ps": 5.0, "percent_of_heat_capacity_that_carries_half_the_heat": 0.62}, "frequency_below_which_heat_is_carried_cm-1": {"50%": 85, "90%": 209}, "percent_of_heat_by_frequency_cm-1": {"0 to 100": 61, "100 to 150": 22, "150 to 200": 7, "200 to 250": 4, "250 to 300": 2, "300 to 350": 1, "over 350": 4}, "percent_of_heat_by_branch": {"1": 21, "2": 30, "3": 24, "4": 5, "5": 5, "6": 1, "7 to 66": 16}, "modes_that_carry_the_most_heat": [{"branch": 2, "at": "q = (1/9, 0, 1/5)", "equivalent_wavevectors": 4, "frequency_cm-1": 54, "speed_km_per_s": 4.5, "lifetime_ps": 34, "percent_of_heat": 5.2}, {"branch": 3, "at": "q = (0, 0, 1/5)", "equivalent_wavevectors": 2, "frequency_cm-1": 62, "speed_km_per_s": 7.5, "lifetime_ps": 19, "percent_of_heat": 4.7}, {"branch": 3, "at": "q = (1/9, 0, 0)", "equivalent_wavevectors": 2, "frequency_cm-1": 68, "speed_km_per_s": 8.0, "lifetime_ps": 15, "percent_of_heat": 4.2}, {"branch": 2, "at": "q = (1/9, 1/7, 0)", "equivalent_wavevectors": 4, "frequency_cm-1": 50, "speed_km_per_s": 4.1, "lifetime_ps": 20, "percent_of_heat": 2.7}, {"branch": 1, "at": "q = (1/9, 1/7, 1/5)", "equivalent_wavevectors": 8, "frequency_cm-1": 58, "speed_km_per_s": 3.9, "lifetime_ps": 12, "percent_of_heat": 2.6}, {"branch": 3, "at": "q = (0, 1/7, 0)", "equivalent_wavevectors": 2, "frequency_cm-1": 63, "speed_km_per_s": 7.0, "lifetime_ps": 10, "percent_of_heat": 2.5}, {"branch": 3, "at": "q = (1/9, 0, 1/5)", "equivalent_wavevectors": 4, "frequency_cm-1": 89, "speed_km_per_s": 7.2, "lifetime_ps": 6.0, "percent_of_heat": 2.4}, {"branch": 2, "at": "q = (0, 1/7, 1/5)", "equivalent_wavevectors": 4, "frequency_cm-1": 52, "speed_km_per_s": 4.2, "lifetime_ps": 16, "percent_of_heat": 2.3}], "heat_capacity_weighted_anharmonic_linewidth_percent_of_frequency": 3.1, "cubic_forces_at_classical_thermal_displacements_percent_of_harmonic": 19, "four_phonon_percent_of_heat_carrying_phonons_scattering": 8, "tunnelling_percent_of_conductivity": 10}, "structure": {"cell": {"a": 4.467, "b": 5.408, "c": 8.311}, "sites": [["Ni", "2a", 0, 0, 0], ["Ni", "4f", 0, 0.5, 0.1837], ["B", "4g", 0.4577, 0.254, 0], ["O", "4g", 0.2469, 0.6762, 0], ["O", "8h", 0.2007, 0.7019, 0.3598]], "relaxed_in": "r²SCAN+U (U = 2.4 eV on Ni)", "starting_structure": "a measured one from the Crystallography Open Database"}, "ground_state": {"method": "r²SCAN+U", "program": "dft", "energy_above_hull_meV_per_atom": 0, "magnetic_order": "antiferromagnetic"}, "notes_on_the_results": {"notes": ["The forces are those of the antiferromagnetic state that was calculated, at 0 K. Its spins then have less symmetry than the crystal, so the fit averages the force constants over their domains, and misses the harmonic forces by 0.8%. Heat that the spins carry is left out, and so is their scattering of phonons. That scattering would lower the lattice's part, above all where the spins are disordered. In our test at 300 K, MnF₂, MnO and MnTe, and NiO and Fe₂O₃ with a U, came out at 0.7 to 1.4 times their measured conductivities, but Cr₂O₃ at 3.4 times.", "The conductivity would be 8% higher without four-phonon scattering, and unchanged in the relaxation-time approximation.", "Our own correction for the longest sound waves, which phono3py's mesh samples poorly, gives 15% of the conductivity.", "Tunnelling isn't calculated again for the mean values without four-phonon scattering, with one isotope of each element and in grains, but is held at 0.55 W/(m K).", "By the fitted force constants, the lowest optical mode at Γ is 130 cm⁻¹, moving the atoms mostly along b, with 57% of its kinetic energy on Ni (40% on Ni1 and 17% on Ni2) and 36% on O (19% on O2 and 17% on O1); and the lowest mode of the waves that double the cell, at q = (0, 0, 1/2), is 69 cm⁻¹, moving the atoms mostly along b, with 61% of its kinetic energy on Ni (39% on Ni2 and 22% on Ni1) and 33% on O (22% on O2 and 11% on O1).", "A separate calculation of its harmonic spectrum, by frozen waves, found no imaginary mode at its own wavevectors."]}, "run_times": {"this_property": ["Drawing of randomly displaced supercells: 4 s on 4 vCPUs (Intel Xeon).", "r²SCAN+U single point, 36 runs (spin-polarised): from 36 s (132 atoms, 4 k-points) to 2.6 min (220 atoms, 4 k-points) on 16 vCPUs (AMD EPYC), summing to 49 min.", "PBEsol+U single point, 2 runs (44 atoms, spin-polarised): 11 s (24 k-points) and 24 s (120 k-points) on 16 vCPUs (AMD EPYC).", "PBEsol+U relaxation (44 atoms, 24 k-points, spin-polarised, 6 steps): 16 s on 16 vCPUs (AMD EPYC).", "PBEsol+U single point with band energies, 3 runs (44 atoms, 120 k-points, spin-polarised): from 22 s (bands at 15 k-points) to 55 s (bands at 71 k-points) on 16 vCPUs (AMD EPYC), summing to 1.9 min.", "PBEsol+U DFPT permittivity and Born charges with their ground state (44 atoms, 24 k-points, 96-point k-mesh for the field's response in a reduced basis, spin-polarised): 11 min on 16 vCPUs (AMD EPYC).", "phono3py and FourPhonon, phonon Boltzmann transport with three-phonon scattering and randomly sampled four-phonon processes, after a fit of force constants to given forces (22 atoms, 315 three-phonon q-points): 4.1 min on 16 vCPUs (AMD EPYC).", "Together these used 18 vCPU-hours."]}}